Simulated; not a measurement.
{"formula": "BiAlSeCl4", "space_group": "I-4", "property": "phonon spectrum", "method": {"name": "harmonic phonons by finite displacements in r²SCAN+rVV10", "program": "Our DFT code for the forces and phonopy 4.13 for the interpolation, with our own scripts for the force constants and sums", "known_error": "In our tests of r²SCAN, 11 of 136 crystals with a measured structure had an imaginary mode, and in 7 crystals whose lowest mode was at 20i to 73i cm⁻¹, VASP's lay within 9 cm⁻¹ of it."}, "notes": ["The force constants are from frozen waves at 2 distinct wavevectors, on a superlattice that is at least 11 Å across. One further wave was calculated apart, and the interpolation doesn't use it.", "The LO–TO splitting is from Born charges and ε∞ found by perturbation theory in our DFT code with r²SCAN.", "The optical frequencies at Γ are without the shift of the longitudinal modes.", "A negative frequency is an imaginary one.", "Wavevectors q are in the reciprocal axes of the conventional cell.", "The vibrations are calculated without spin–orbit coupling, which can shift them with such heavy atoms.", "The remaining notes are on the crystal's structure and ground state.", "Without spin–orbit coupling, the gap in r²SCAN+rVV10 of a compound of Pb, Bi or Po can be far wider than the real one, as it is in PbTe and Bi₂Te₃.", "With spin–orbit coupling a gap in r²SCAN+rVV10 is usually too narrow, so it needn't be nearer the real one than the gap without."], "caution": "Some of these results are doubtful; see the notes after them.", "structure": {"cell": {"a": 11.931, "c": 11.15}, "sites": [["Bi", "8g", 0.061, 0.1589, 0.1206], ["Al", "8g", 0.0721, 0.3025, 0.4629], ["Se", "8g", 0.0561, 0.1483, 0.8679], ["Cl", "8g", 0.0519, 0.1359, 0.3873], ["Cl", "8g", 0.0848, 0.6326, 0.5191], ["Cl", "8g", 0.1073, 0.6515, 0.1818], ["Cl", "8g", 0.1822, 0.2999, 0.6158]], "relaxed_in": "r²SCAN+rVV10", "starting_structure": "a measured one from the Crystallography Open Database"}, "values": {"has_imaginary_modes": null, "highest_frequency_cm-1": 531, "optical_frequencies_at_gamma_cm-1": [32, 34, 34, 34, 47, 47, 47, 52, 53, 53, 58, 60, 61, 65, 65, 65, 65, 70, 72, 72, 75, 80, 80, 81, 81, 81, 94, 96, 96, 96, 98, 107, 109, 128, 128, 134, 138, 140, 140, 142, 147, 148, 148, 157, 159, 161, 161, 163, 163, 170, 171, 171, 171, 174, 179, 179, 183, 186, 186, 189, 194, 200, 202, 202, 206, 344, 344, 346, 346, 445, 445, 447, 460, 474, 474, 476, 476, 512, 512, 512, 520], "highest_longitudinal_frequency_at_gamma_cm-1": 531, "frequencies_at_zone_boundary_cm-1": {"q = (0, 0, 1)": [22, 25, 25, 32, 32, 35, 42, 46, 46, 48, 53, 55, 56, 56, 58, 58, 59, 64, 65, 67, 71, 71, 75, 76, 78, 78, 86, 86, 88, 88, 93, 95, 95, 101, 104, 106, 125, 125, 135, 137, 143, 143, 144, 152, 152, 153, 158, 159, 159, 162, 162, 167, 169, 170, 171, 171, 177, 179, 179, 180, 184, 184, 186, 195, 201, 204, 204, 210, 344, 344, 344, 347, 445, 445, 449, 464, 472, 472, 481, 490, 513, 515, 515, 518]}, "dispersion_cm-1": {"(ζ, 0, 0)": {"ζ = 0": [0, 0, 0, 32, 34, 34, 34, 47, 47, 49, 52, 53, 58, 59, 60, 61, 65, 65, 65, 66, 70, 72, 72, 75, 80, 81, 81, 81, 88, 94, 96, 96, 97, 98, 107, 109, 128, 130, 133, 138, 140, 142, 142, 147, 148, 152, 157, 159, 161, 161, 163, 165, 170, 171, 171, 174, 175, 179, 182, 183, 186, 189, 189, 194, 200, 202, 202, 206, 344, 344, 346, 346, 445, 447, 456, 460, 474, 474, 476, 480, 512, 512, 520, 531], "ζ = 1/2*": [-10, 17, 23, 28, 29, 35, 38, 44, 46, 52, 53, 54, 56, 57, 58, 60, 61, 63, 66, 68, 69, 70, 73, 76, 79, 80, 84, 85, 87, 91, 92, 98, 98, 100, 105, 107, 128, 128, 133, 137, 141, 142, 144, 148, 150, 154, 157, 158, 160, 161, 163, 165, 167, 170, 173, 176, 177, 178, 180, 182, 186, 187, 189, 194, 201, 203, 204, 210, 344, 344, 346, 346, 445, 447, 452, 462, 473, 473, 479, 484, 510, 515, 519, 524], "ζ = 1": [22, 25, 25, 32, 32, 35, 42, 46, 46, 48, 53, 55, 56, 56, 58, 58, 59, 64, 65, 67, 71, 71, 75, 76, 78, 78, 86, 86, 88, 88, 93, 95, 95, 101, 104, 106, 125, 125, 135, 137, 143, 143, 144, 152, 152, 153, 158, 159, 159, 162, 162, 167, 169, 170, 171, 171, 177, 179, 179, 180, 184, 184, 186, 195, 201, 204, 204, 210, 344, 344, 344, 347, 445, 445, 449, 464, 472, 472, 481, 490, 513, 515, 515, 518]}, "(ζ, ζ, 0)": {"ζ = 0": [0, 0, 0, 32, 34, 34, 34, 47, 47, 49, 52, 53, 58, 59, 60, 61, 65, 65, 65, 66, 70, 72, 72, 75, 80, 81, 81, 81, 88, 94, 96, 96, 97, 98, 107, 109, 128, 130, 133, 138, 140, 142, 142, 147, 148, 152, 157, 159, 161, 161, 163, 165, 170, 171, 171, 174, 175, 179, 182, 183, 186, 189, 189, 194, 200, 202, 202, 206, 344, 344, 346, 346, 445, 447, 456, 460, 474, 474, 476, 480, 512, 512, 520, 531], "ζ = 1/4*": [-14, 10, 20, 25, 29, 32, 41, 43, 48, 51, 52, 53, 56, 58, 59, 61, 62, 64, 66, 68, 70, 71, 73, 74, 79, 81, 82, 85, 88, 92, 94, 96, 98, 101, 105, 108, 127, 131, 132, 137, 139, 142, 145, 147, 149, 151, 156, 159, 160, 160, 163, 165, 169, 170, 173, 175, 176, 179, 180, 182, 186, 188, 189, 194, 200, 202, 205, 208, 344, 344, 346, 346, 444, 449, 453, 461, 473, 474, 479, 481, 509, 514, 520, 530], "ζ = 1/2": [16, 24, 29, 32, 34, 37, 40, 43, 50, 50, 54, 55, 55, 58, 60, 60, 61, 63, 65, 66, 68, 70, 72, 74, 78, 81, 83, 85, 89, 89, 94, 94, 95, 101, 104, 106, 129, 130, 134, 136, 140, 143, 144, 150, 150, 155, 155, 157, 159, 162, 162, 167, 168, 169, 174, 176, 177, 177, 179, 182, 184, 188, 188, 194, 200, 201, 206, 208, 344, 345, 346, 346, 445, 447, 449, 464, 471, 475, 479, 483, 510, 514, 516, 533]}, "(0, 0, ζ)": {"ζ = 0": [0, 0, 0, 34, 34, 34, 34, 47, 47, 47, 52, 53, 53, 58, 60, 64, 65, 65, 65, 65, 72, 72, 74, 78, 80, 80, 81, 81, 81, 94, 96, 96, 96, 98, 107, 109, 128, 128, 136, 138, 140, 140, 142, 148, 148, 150, 157, 159, 161, 163, 163, 166, 170, 171, 171, 174, 177, 179, 179, 183, 186, 186, 189, 194, 202, 202, 206, 210, 344, 344, 346, 346, 445, 445, 447, 460, 474, 476, 476, 494, 512, 512, 512, 525], "ζ = 1/2*": [15, 15, 34, 34, 34, 38, 40, 45, 48, 48, 50, 55, 55, 56, 59, 62, 64, 64, 65, 67, 71, 71, 72, 75, 78, 78, 85, 85, 85, 93, 93, 94, 96, 100, 105, 106, 122, 122, 129, 136, 142, 142, 146, 150, 150, 154, 156, 158, 160, 164, 164, 167, 170, 173, 173, 173, 178, 180, 180, 184, 185, 185, 188, 195, 201, 202, 202, 213, 344, 344, 345, 347, 445, 445, 449, 462, 474, 474, 477, 491, 512, 513, 513, 523], "ζ = 1": [22, 25, 25, 32, 32, 35, 42, 46, 46, 48, 53, 55, 56, 56, 58, 58, 59, 64, 65, 67, 71, 71, 75, 76, 78, 78, 86, 86, 88, 88, 93, 95, 95, 101, 104, 106, 125, 125, 135, 137, 143, 143, 144, 152, 152, 153, 158, 159, 159, 162, 162, 167, 169, 170, 171, 171, 177, 179, 179, 180, 184, 184, 186, 195, 201, 204, 204, 210, 344, 344, 344, 347, 445, 445, 449, 464, 472, 472, 481, 490, 513, 515, 515, 518]}}, "density_of_states": {"bin_width_cm-1": 40, "percent_of_modes": [7, 23, 12, 15, 18, 4, 0, 0, 5, 0, 0, 8, 5, 1], "percent_imaginary": 0.7}, "mean_frequency_cm-1": null, "zero_point_energy_meV_per_atom": null, "vibrational_entropy_J_per_K_mol_atoms": null, "isochoric_heat_capacity_J_per_K_mol_atoms": null}, "ground_state": {"method": "r²SCAN+rVV10", "program": "our DFT code", "energy_above_hull_meV_per_atom": 5, "magnetic_order": "none"}, "notes_on_the_results": {"notes": ["It isn't settled whether any mode is imaginary. Although no mode is imaginary at the wavevectors that were calculated, the interpolation makes 0.7% of the modes between them imaginary, down to 16i cm⁻¹. Calculated directly at q = (1/2, 1/2, 0), where it gave 15i, the lowest mode is 16 cm⁻¹. At its other dips, calculated directly, the lowest mode is 22 cm⁻¹ at q = (1/2, 1/2, 1/2). The interpolation dips at q = (1/4, 0, 0) too, where there is no direct result.", "The zone's boundary is listed only where a wave doubles the cell. The softest mode there has 60% of its kinetic energy on Bi, 23% on Se and 15% on Cl, and moves the atoms mostly along c.", "The sums over the modes don't count as values, since they need every mode to be real, which is in doubt. With every imaginary mode, which is 0.7% of all, taken as a real one of the same size, the sums over the zone give a mean frequency of 176 cm⁻¹, a zero-point energy of 32.8 meV per atom, and at 298 K an entropy of 38.3 and a heat capacity of 22.9 J/(K·mol of atoms). The lowest gap in the spectrum runs from 109 to 122 cm⁻¹.", "The dispersion's lines are in the reciprocal axes of the conventional cell, and run from Γ up to the wave that doubles the primitive cell. A point with * is interpolated, which is least sure for the lowest branches, and can make a real mode imaginary. At ζ = 0 the longitudinal modes have their shift for that direction. Here the interpolation may well make the lowest modes too soft."]}, "run_times": {"this_property": ["Our DFT code, r²SCAN+rVV10 single point, 128 runs: from 19 s (28 atoms, 32 k-points) to 6.3 min (112 atoms, 2×2×2 k-mesh) on 16 vCPUs, summing to 3.4 h.", "Our DFT code, r²SCAN DFPT permittivity and Born charges with their ground state (28 atoms, 3×3×3 k-mesh, further k-points of its own for the field's response): 4 s on one H100 GPU.", "phonopy, phonon spectrum and thermal properties from given force constants (28 atoms): 5 s on 4 vCPUs (AMD EPYC).", "phonopy, phonon density of states from given force constants (28 atoms): 2 s on 4 vCPUs (AMD EPYC).", "phonopy, phonon dispersion from given force constants (28 atoms): 2 s on 4 vCPUs (AMD EPYC).", "Together these used 54 vCPU-hours and 4 s of an H100."]}}